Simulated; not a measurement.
{"what": "Modifying a surface, as before an etch: added I, on bare NiSi(010), in the setting Pnma, whose b is the shortest axis", "coverage": "1 I atom in the cell, which is 0.9 per nm², or 1/4 for each (1×1) cell of the unreconstructed face", "series": "The coverage changes, through 1, 4, 8 and 12 in the cell.", "method": "Plane-wave PAW DFT in our DFT code, with a smooth cutoff centred on 570 eV, a shifted 3×3 mesh, a dipole correction, and Gaussian smearing of 0.2 eV, extrapolated to zero. Slabs and gases were relaxed in r²SCAN+rVV10. RPBE and rev-vdW-DF2 are single points on the r²SCAN+rVV10 structures and lattice, and of those only rev-vdW-DF2 has dispersion. The cell keeps the untreated lattice, so a modified layer can be strained. Energies have no zero-point, thermal or spin–orbit terms, and none is a barrier. Each slab's energy had a search for lower electronic states, spin-polarised ones included. Each gas is the lowest of a few shapes, in each functional's own lowest spin, which needn't be the measured ground state.", "starting_surface": "Ni₄₀Si₄₀, over 112.9 Å². The slab was cut from the bulk crystal, with 5 atomic layers. The lowest 2 are held at the bulk's places. This five-layer slab takes a (1×2) distortion of up to 0.5 Å, which is calculated and not a measured one, and an adsorbate can change it.", "search": "Basin hopping with short anneals, on the learned potentials PET-MAD-XS and PET-MAD-S (1.6), which have no spin, tried 5,364 structures, with the added atoms on the surface, in its bonds and beneath it. The lowest structures with other added elements were also tried here, first on a learned potential. The surface's own atoms could move, but none was added or lost. A structure didn't count if a molecule had come off, if two like added atoms had bonded, if one lay among the held atoms, or if it stood over 6 Å above the starting top. DFT calculated 16 of them and relaxed 14, with PET-MAD-S choosing the optimiser's steps. DFT ranked them without spin, apart from the few that had a search for lower states, and then tried 5 of the others again with spin. The lowest in this cell needn't be the real surface's form, nor one that it can reach.", "known_errors": "This surface's values haven't been checked against measurements. On elemental metals, r²SCAN+rVV10 overbound 14 measured adatoms by a mean 12% of their bonds (0.41 eV), and RPBE erred by 5%. Against nine measured enthalpies of reactions among main-group gases, the bare electronic energies were off by a mean 2% (0.16 eV) in r²SCAN+rVV10, 8% in RPBE, 5% in rev-vdW-DF2 and 2% in HSE06. Against four of tungsten's fluorides, which also lack spin–orbit coupling, r²SCAN+rVV10 overbound by a mean 7% (0.9 eV). Removal energies haven't been checked against measurements, and aren't etch rates. They can jump by several eV between coverages, with how well the hole heals. Of about 1,600 whose remaining atoms another calculation also reached, a fifth were over 10% lower with the rest in its lowest known form. RPBE's removal energies can be far below the others'. In one test each on Si, TiN and HfO₂, relaxing the slabs in RPBE at its own volume raised them by 1, 5 and 19% (up to 0.65 eV), which closed under a fifth of that difference. A second search, twice as hard and from another seed, ended over 0.05 eV a cell above or below the first in 3 of 78 plain overlayers, and in 33 of 76 rebuilt layers. Those 33 differed by a median 3% of the mean reaction energy (0.04 eV), and four by over 10%. On the same structures and one k-point, VASP differed from our DFT code by a mean 0.7% in both 173 reaction energies (0.01 eV) and 100 removal energies (0.03 eV).", "lowest_structure_in_r²SCAN+rVV10": "The added atoms lie on the surface, and break none of its back bonds.", "reaction_energies_eV (negative is downhill)": [{"reaction": "1/2 I₂(g) → I(surface)", "mean_from_the_starting_surface": {"r²SCAN+rVV10": -1.82, "RPBE": -1.26, "rev-vdW-DF2": -1.61}, "methods_on_its_sign": "they agree"}, {"reaction": "I(g) → I(surface)", "mean_from_the_starting_surface": {"r²SCAN+rVV10": -2.86, "RPBE": -2.26, "rev-vdW-DF2": -2.73}, "methods_on_its_sign": "they agree"}, {"reaction": "HI(g) → I(surface) + 1/2 H₂(g)", "mean_from_the_starting_surface": {"r²SCAN+rVV10": -1.77, "RPBE": -1.22, "rev-vdW-DF2": -1.6}, "methods_on_its_sign": "they agree"}], "taking_off_an_atom": {"about": "The energy to take one atom of the surface into the gas, alone or with ligands from within 5 Å. PET-MAD-S ranked up to 12 unlike atoms that have enough within that reach, mostly with only their own and the nearest others, and DFT relaxed what the easiest of those left behind. That had no further search, so each value is an upper bound on its reaction's energy in this cell. A lone atom was taken from a modified site. Bonds and moves are net changes, since a like atom can drop into the hole. Only these products were tried.", "from_the_starting_surface": [{"leaves_as": "Ni(g)", "its_unpaired_electrons_in_r²SCAN+rVV10": 2, "energy_eV": {"r²SCAN+rVV10": 5.79, "RPBE": 5.2, "rev-vdW-DF2": 5.89}, "methods_on_the_sign": "they agree", "bonds_cut": {"Ni–Si": 4}, "atoms_tried": 3, "largest_move_of_the_rest_Å": 0.39, "with_the_rest_in_its_lowest_known_form": {"about": "Another calculation reached a lower structure of the remaining atoms, by taking NiO off the surface with added O (1 in the cell). Getting there from this one may take several hops, which weren't calculated.", "energy_eV": {"r²SCAN+rVV10": 5.63, "RPBE": 5.11, "rev-vdW-DF2": 5.75}}}]}, "the_modified_layer": {"about": "All in r²SCAN+rVV10, as means over each group. For the surface's own atoms, two numbers are the values before and after the modification. Bonds are judged by distance. A back bond joins two of the starting surface's atoms, other than H and terminal groups, and counts as broken once it's 25% longer or another atom has gone into it. ICOHP (more negative for a stronger covalent bond, and not a bond energy) and the bond order ICOBI come from our DFT code's own, still provisional projection, and compare only between bonds of the same elements. Bader's charges are left out where their basins are in doubt. Löwdin's depend on the projection, and show only trends.", "added_atoms": [{"atoms": "1 I, bonded to 1 Si", "height_over_those_Å": 2.34, "Bader_charge_e": -0.53, "Löwdin_charge_e": -0.09, "I–Si": {"length_Å": 2.508, "ICOHP_eV": -4.91, "ICOBI": 0.84}}], "lowest_and_highest_added_atom_over_the_starting_top_Å": [2.45, 2.45], "mean_distance_to_the_nearest_like_added_atom_Å": {"I": 10.18}, "the_surface's_atoms": [{"atoms": "1 Si, bonded to 1 I of the added atoms", "rise_Å": 0.11, "Bader_charge_e": [0.27, 0.59], "change_of_Löwdin_charge_e": 0.1, "back_bonds_an_atom": {"before": 5.0, "kept": 5.0}, "kept_back_bonds": {"to": "Ni, Si", "length_Å": [2.349, 2.391], "ICOHP_eV": [-2.53, -2.33], "ICOBI": [0.412, 0.364]}}], "broken_back_bonds_in_the_cell": 0}, "levels_eV": {"work_function_before_and_after": {"r²SCAN+rVV10": [4.78, 4.91], "RPBE": [4.55, 4.69], "rev-vdW-DF2": [4.87, 4.99]}, "its_change": {"r²SCAN+rVV10": 0.12, "RPBE": 0.14, "rev-vdW-DF2": 0.12}}, "other_structures": {"others_that_r²SCAN+rVV10_relaxed_to_within_0.01_to_0.2_eV_a_cell": 5}, "structure": {"about": "Relaxed in r²SCAN+rVV10, in Cartesian Å, and without its 32 deepest atoms.", "cell": [[10.179, 0.0, 0.0], [0.0, 11.095, 0.0], [0.0, 0.0, 26.0]], "added": ["I 7.08 1.91 11.06"], "others": ["Si 6.67 2.71 8.72", "Ni 7.51 9.65 8.62", "Si 4.14 0.00 8.62", "Ni 2.44 9.67 8.62", "Ni 4.98 4.21 8.61", "Ni 10.05 4.19 8.59", "Si 1.58 2.78 8.59", "Si 9.21 11.07 8.58", "Si 4.26 6.44 8.57", "Si 6.80 7.42 8.57", "Si 1.73 7.44 8.57", "Si 9.34 6.42 8.55", "Ni 5.01 8.92 8.51", "Ni 10.10 8.91 8.50", "Ni 7.54 4.95 8.49", "Ni 2.48 4.94 8.48", "Ni 5.10 1.67 7.27", "Ni 2.55 1.10 7.26", "Ni 10.17 1.67 7.26", "Si 8.54 3.29 7.20", "Ni 7.64 1.09 7.20", "Si 0.97 10.55 7.17", "Si 6.05 10.55 7.17", "Si 3.52 3.31 7.17", "Si 8.50 8.71 6.91", "Si 3.42 8.71 6.90", "Si 0.88 5.17 6.90", "Si 5.97 5.17 6.90", "Ni 5.12 7.27 6.61", "Ni 0.03 7.27 6.60", "Ni 2.58 6.61 6.60", "Ni 7.67 6.62 6.60", "Si 4.17 0.58 5.43", "Si 1.62 2.20 5.43", "Si 9.26 0.57 5.42", "Si 6.70 2.20 5.41", "Ni 7.56 4.39 5.38", "Ni 10.12 3.71 5.38", "Ni 5.03 3.72 5.37", "Ni 2.49 10.15 5.37", "Ni 10.10 9.48 5.36", "Ni 7.57 10.15 5.36", "Ni 2.47 4.40 5.36", "Ni 5.01 9.47 5.36", "Si 9.27 5.83 5.19", "Si 4.18 5.84 5.19", "Si 1.63 8.03 5.19", "Si 6.72 8.03 5.18"]}, "run_times": ["r²SCAN+rVV10 relaxation of the starting surface in our DFT code, with other functionals' single points (80 atoms): 3,146 s on 16 vCPUs (Intel Xeon).", "r²SCAN+rVV10 relaxations of a gas in our DFT code, with other functionals' single points, 5 runs (1 to 2 atoms): 29 to 745 s each on 8 vCPUs (AMD EPYC).", "relaxations with the treatment undone, on the learned potential PET-MAD-S (1.6): 23 s on 32 vCPUs (AMD EPYC 9755).", "r²SCAN+rVV10 relaxations of the surfaces that products leave behind, in our DFT code, with other functionals' single points (79 atoms): 815 s on 32 vCPUs (Intel Xeon).", "basin hopping on the learned potentials PET-MAD-XS and PET-MAD-S (1.6), 2 runs (81 atoms): 1,024 to 1,158 s each on 16 vCPUs (AMD EPYC, Intel Xeon).", "r²SCAN+rVV10 relaxations of a coverage's candidates in our DFT code, with other functionals' single points, 2 runs (81 atoms): 3,104 to 3,290 s each on 32 vCPUs (Intel Xeon).", "relaxations with a learned potential, and not DFT (81 atoms): 2 s on one shared H100.", "a look for atoms to remove, on the learned potential PET-MAD-S (1.6): 2 s on 32 vCPUs (AMD EPYC)."]}